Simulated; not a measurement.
{"formula": "Rb2BaCr2O8", "space_group": "R-3m", "property": "band gap under pressure", "method": {"name": "r²SCAN, from cells of slightly less and more volume with the shape and atoms relaxed, at 0 K", "program": "dft", "known_error": "In our tests of r²SCAN on nine mostly stiff crystals without moments, the gap's dE/d ln V was on average 1.0 eV from the measured one and its dE/dP 7 meV per GPa, though a soft crystal's error per GPa can be many times that."}, "notes": ["The remaining notes are on the crystal's structure and ground state.", "In a chromate or an alkali metal's vanadate, the gap in r²SCAN can be too wide, as four were by 15 to 23% in our tests."], "caution": "Some of these results are doubtful; see the notes after them.", "values": {"gap_slope_with_pressure_meV_per_GPa": 1.6, "gap_slope_with_log_volume_eV": -0.06, "least_direct_gap_slope_with_log_volume_eV": -0.28, "hydrostatic_bulk_modulus_GPa": 40.5}, "structure": {"cell": {"a": 5.788, "c": 22.318}, "sites": [["Rb", "6c", 0, 0, 0.2007], ["Ba", "3a", 0, 0, 0], ["Cr", "6c", 0, 0, 0.4027], ["O", "6c", 0, 0, 0.3295], ["O", "18h", 0.1548, 0.8452, 0.5731]], "relaxed_in": "r²SCAN", "starting_structure": "a calculated one from the Materials Cloud three-dimensional crystals database, as copied in the data set Massive Atomic Diversity"}, "ground_state": {"method": "r²SCAN", "program": "dft", "energy_above_hull_meV_per_atom": 0, "band_gap_eV": 3.31, "magnetic_order": "none"}, "notes_on_the_results": {"notes": ["With 2% less and more volume (steps of 0.02 in ln V), and the shape and atoms relaxed, the pressure changes by +0.86 and −0.76 GPa, which is a bulk modulus of 40.5 GPa. Each 1% of volume changes a by 0.34% and c by 0.33%.", "The r²SCAN gap changes by +2 meV when squeezed and by −1 meV when stretched, so dE/d ln V is −0.06 eV and dE/dP is 1.6 meV per GPa.", "The least direct gap changes by +3 meV when squeezed and by −9 meV when stretched, so its dE/d ln V is −0.28 eV and its dE/dP is 6.9 meV per GPa. The two sides differ, so that slope is rough.", "A slope of under 1 eV in the volume is within the method's error, so even its sign is unsure."]}, "run_times": {"this_property": ["r²SCAN relaxation in a fixed cell, 5 runs (13 atoms, 196 k-points): from 7 s (2 steps) to 12 s (5 steps) on 16 vCPUs (AMD EPYC), summing to 44 s.", "r²SCAN single point with band energies, 3 runs (13 atoms, 49 k-points, bands at 27 k-points): 9 to 10 s each on 4 vCPUs (AMD EPYC), summing to 28 s.", "Together these used 14 vCPU-minutes."]}}